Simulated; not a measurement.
{"formula": "ZnMn2F6", "space_group": "P4_2/mnm", "property": "electric field gradients and quadrupole couplings", "method": {"name": "r²SCAN+U (U = 1.7 eV on Mn)", "program": "dft", "known_error": "In our tests on 74 crystals, none a known magnet or with a U, 83 quadrupole couplings lay typically 10% from the measured ones, but small ones can be far off, and in four salts with nearly degenerate d orbitals Fe's Mössbauer splittings were mostly 1.6 to 3 times too large."}, "notes": ["The gradients are for atoms at rest. Vzz is the tensor's principal value of largest size. A coupling is the size of eQVzz/h, for the isotope's tabulated quadrupole moment Q (Stone, IAEA, INDC(NDS)-0833, 2021). A site's number counts its element's sites in the structure's order.", "The gradients are those of the magnetic state, whose order, uneven filling of the orbitals or slight distortion can give a site a gradient or an asymmetry that the structure's symmetry forbids. Where it makes a site's atoms differ, the largest is given. An NQR line leaves out the hyperfine field of that order, which would split it.", "The remaining notes are on the crystal's structure and ground state.", "In our tests on five chlorides and bromides, the gap in r²SCAN with a U was up to 1.5 eV too narrow. We have tested no fluoride, whose gap may be several eV too narrow.", "r²SCAN+U can choose the wrong magnetic order, or give one to a crystal that really has none."], "structure": {"cell": {"a": 4.827, "c": 9.751}, "sites": [["Zn", "2a", 0, 0, 0], ["Mn", "4e", 0, 0, 0.3337], ["F", "4f", 0.2968, 0.2968, 0], ["F", "8j", 0.3077, 0.3077, 0.3392]], "relaxed_in": "r²SCAN+U (U = 1.7 eV on Mn)", "starting_structure": "a calculated one from the Alexandria database"}, "values": {"sites": {"Zn": {"Vzz_1e21_V_per_m2": 2.12, "asymmetry": 0.13, "isotope": "67Zn", "quadrupole_coupling_size_MHz": 6.26, "highest_NQR_line_MHz": 1.87}, "Mn": {"Vzz_1e21_V_per_m2": 2.6, "asymmetry": 0.04, "Vzz_axis": "at right angles to c", "isotope": "55Mn", "quadrupole_coupling_size_MHz": 20.7, "highest_NQR_line_MHz": 6.21}, "F1": {"Vzz_1e21_V_per_m2": -6.9, "asymmetry": 0.74}, "F2": {"Vzz_1e21_V_per_m2": -6.43, "asymmetry": 0.43}}}, "ground_state": {"method": "r²SCAN+U", "program": "dft", "energy_above_hull_meV_per_atom": 3, "magnetic_order": "antiferromagnetic"}, "notes_on_the_results": {"notes": ["Among the atoms of Mn, Vzz lies along 2 different directions.", "By Löwdin's projections, Mn's d orbitals hold 5.19 electrons, and dxy + dx²−y² − (dxz + dyz)/2 − dz² is +0.02, with z along the axis of Vzz. These counts move charge from anions to cations, so they compare only between sites with like neighbours, and to about 0.03 electron. A positive imbalance makes Vzz more positive, but uneven p orbitals, which aren't counted, often outweigh it."]}, "run_times": {"this_property": ["r²SCAN+U single point with electric field gradients (18 atoms, 192 k-points, spin-polarised): 24 s on 16 vCPUs (AMD EPYC).", "r²SCAN+U single point (18 atoms, 192 k-points, spin-polarised): 25 s on 16 vCPUs (AMD EPYC).", "Together these used 13 vCPU-minutes."]}}